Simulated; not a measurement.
{"formula": "NaZnPSe4", "space_group": "I-4", "property": "relaxed structure and formation energy", "method": {"name": "r²SCAN+rVV10", "program": "dft"}, "notes": ["A learned potential took the relaxation's first steps, and DFT finished it. No distortion of lower symmetry was looked for, except any that an order of spins or orbitals brings, so the crystal may be unstable against one.", "The hull is built from a list of measured and predicted phases of these elements, in the same method. Most of those were relaxed by a learned potential and then loosely by DFT, which in a few left the potential's cell as it was.", "Our list of phases has no other structure of this formula, so none was compared.", "The gap in r²SCAN+rVV10 is typically 20 to 30% too narrow, by our tests."], "structure": {"cell": {"a": 6.505, "c": 8.923}, "sites": [["Na", "2a", 0, 0, 0], ["Zn", "2b", 0, 0, 0.5], ["P", "2c", 0, 0.5, 0.25], ["Se", "8g", 0.1897, 0.2623, 0.363]], "relaxed_in": "r²SCAN+rVV10", "before_relaxation": {"source": "a calculated one, made by putting other elements into a structure from the Materials Project or the Crystallography Open Database and relaxing it with the learned potential PET-OMat", "space_group": "I-4", "cell": {"a": 6.641, "c": 9.216}, "sites": [["Na", "2a", 0, 0, 0], ["Zn", "2b", 0, 0, 0.5], ["P", "2c", 0, 0.5, 0.25], ["Se", "8g", 0.184, 0.2655, 0.3646]]}}, "values": {"formation_energy_eV_per_atom": -0.564, "energy_above_hull_meV_per_atom": 55, "cohesive_energy_eV_per_atom": 3.02, "band_gap_eV": 2.28, "gap_is_direct": false, "least_direct_gap_eV": 2.43, "density_g_per_cm3": 3.83, "volume_Å3_per_atom": 26.97, "magnetic_order": "none", "dimensions_of_bonding": 3, "is_polar": false, "nearest_neighbours_Å": {"P–Se": 2.22, "Zn–Se": 2.44, "Na–Se": 2.82}, "neighbours": {"Na": "4 Se at 2.82 Å [NaSe₄, with angles of 101 and 129°]", "Zn": "4 Se at 2.44 Å [ZnSe₄ tetrahedron, angles 105 to 120°]", "P": "4 Se at 2.22 Å", "Se": "1 P at 2.22 Å, 1 Zn at 2.44 Å (P–Se–Zn 116°) and 1 Na at 2.82 Å"}, "lowest_mixture_of_other_formulas": [{"formula": "NaPSe3", "space_group": "P3_121", "share_of_atoms": 0.714, "formation_energy_eV_per_atom": -0.534, "structure_is_by_analogy": true}, {"formula": "ZnSe", "space_group": "F-43m", "share_of_atoms": 0.286, "formation_energy_eV_per_atom": -0.828, "structure_is_from": "the Materials Project"}], "energy_above_that_mixture_meV_per_atom": 55}, "notes_on_the_results": {"notes": ["Through its 4 Se, Na shares corners with 4 Zn and 4 P. Through its 4 Se, Zn shares corners with 4 Na and 4 P. Through its 4 Se, P shares corners with 4 Na and 4 Zn.", "The formation energy is relative to bcc Na, hcp Zn, black P (measured enthalpies usually start from red P or else from white P, which lies higher) and trigonal Se.", "No moments survive from a start with parallel spins.", "The band gap is indirect, from the zone-boundary point k = (0.5, 0.5, 0) to the zone-boundary point k = (0, 0, 1). The least direct gap lies at a point near k = (0.14, 0, 1). Here k is in the reciprocal axes of the conventional cell."], "on_the_method": {"known_error": "On compounds with a large volume per atom in our tests, it missed measured formation enthalpies by 0.06 eV per atom and volumes by 1.7% on average. Its competing phases and elements may have used any of our builds. Put on one zero, their energies agreed within 0.13 meV per atom in nine of ten, but about one magnetic run in fifty ended in another state."}}, "run_times": {"relaxation_and_ground_state": ["The learned potential PET-MAD, first guess at the structure, which DFT may not use (7 atoms): 14 s on 4 vCPUs (AMD EPYC).", "r²SCAN+rVV10 single point, 2 runs (7 atoms): 9 s (192 k-points) and 26 s (4×4×4 k-mesh, spin-polarised) on 4 vCPUs.", "r²SCAN+rVV10 relaxation (7 atoms, 4×4×4 k-mesh, 5 steps): 12 s on 4 vCPUs (AMD EPYC).", "r²SCAN+rVV10 single point with band energies, 3 runs (7 atoms, 4×4×4 k-mesh): from 7 s (bands at 30 k-points) to 27 s (bands at 44 k-points) on 4 vCPUs, summing to 59 s.", "Together these used 8.0 vCPU-minutes."]}}